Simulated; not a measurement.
{"formula": "Ca5YZn6", "space_group": "Cmmm", "property": "orbital make-up of the electronic states", "method": {"name": "r²SCAN, with Löwdin's projections of the states", "program": "our DFT code", "known_error": "In our tests on 61 crystals, our DFT code and VASP agreed within 0.05 eV on a centre and 1 point on a share nine times in ten, but another choice of orbitals often changes a share by 10 to 60% of itself, and typically moves a centre by 0.1 eV, or by 0.3 for an early metal's d and 0.7 for a metal's p."}, "notes": ["Our DFT code projects the states on free atoms' orbitals, made orthogonal by Löwdin's method, and our own script averages over energy, so counts and shares are approximate.", "A shell's centre is the mean energy of the middle 80% of its filled states, over all its element's atoms, and its marks are the means around their 10% and 90% points. Its count includes its share of the bonds, so a formally empty shell has one too.", "In our tests against measurement (in arXiv:1505.05245 and arXiv:2007.11150), r²SCAN put the d states of Zn and Cd 1.6 to 3.2 eV too high.", "Energies are from the Fermi level, and states are counted down to −17 eV. A shell may have gaps between its marks, so its centre is a mean and needn't be a level. Weight in a distant band can pull a mark far out, and the centre too.", "Densities of states are of both spins, and are converged to about 5%, except beside narrow peaks and in dips. Those at the Fermi level are averaged over about 0.1 eV, so beside a steep edge they take in its tail.", "The empty d shell of Ca is projected on for the shares, and not for the counts.", "The d shells of Ca and Y are wide enough to take in part of the neighbours' states, so their weight in the filled states and at the Fermi level can be too high."], "caution": "Some of these results are doubtful; see the notes after them.", "values": {"filled_shells": {"Y 4d": {"electrons_per_atom": 2.9, "centre_eV": -1.54, "lower_mark_eV": -4.3, "upper_mark_eV": -0.3}, "Zn 3d": {"electrons_per_atom": 10.0, "centre_eV": -7.17, "lower_mark_eV": -7.3, "upper_mark_eV": -7.1}}, "states_at_the_fermi_level_per_eV_per_atom": 0.61, "mean_states_per_eV_per_atom_in_ranges_from_the_fermi_level": {"−1.5 to 0 eV": 0.6, "−0.3 to 0 eV": 0.63, "0 to 0.3 eV": 0.55, "0 to 1.5 eV": 0.52}, "shares_at_the_fermi_level_percent": {"Ca 3d": 40, "Y 4d": 14, "Zn 3d": 1, "the rest": 45}, "states_at_the_fermi_level_per_eV_per_atom_of_its_element": {"Ca 3d": 0.59, "Y 4d": 1.03, "Zn 3d": 0.006}}, "structure": {"cell": {"a": 5.132, "b": 15.415, "c": 7.273}, "sites": [["Ca", "2a", 0, 0, 0], ["Ca", "4i", 0, 0.3331, 0], ["Ca", "4j", 0, 0.3314, 0.5], ["Y", "2d", 0, 0, 0.5], ["Zn", "4l", 0, 0.5, 0.2679], ["Zn", "8n", 0, 0.1622, 0.2564]], "relaxed_in": "r²SCAN", "starting_structure": "a calculated one from the Alexandria database"}, "ground_state": {"method": "r²SCAN", "program": "our DFT code", "energy_above_hull_meV_per_atom": 22, "magnetic_order": "none"}, "notes_on_the_results": {"notes": ["Within 1.5 eV of the Fermi level the density of states, per eV and atom and averaged over about 0.1 eV, is highest (0.85) at −0.75 eV. Within 1.5 eV of the Fermi level it is lowest (0.28) at the lower end of that range.", "The rest of the states lies in shells that aren't named, such as most elements' outer s, or in no orbital, as between the atoms. At the Fermi level it is so large that the named shells are a poor description. Most metals' empty p shells aren't projected on, so their neighbours' counts and shares take in part of that weight."]}, "run_times": {"this_property": ["Our DFT code, r²SCAN single point with density of states, 2 runs (12 atoms, 245 k-points, 1,764-point k-mesh for the density of states): 40 to 41 s each on 16 vCPUs (AMD EPYC).", "Of these, the runs added for the analysis of the shells (methods run: r²SCAN) used 11 vCPU-minutes.", "Of these, the runs added for the analysis of the Fermi level (methods run: r²SCAN) used 11 vCPU-minutes.", "A calculation may also rest on runs that weren't added for it."]}}